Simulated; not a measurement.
{"formula": "Na4SrHg3F12", "space_group": "Im-3", "property": "band gap", "method": {"name": "HSE06, without phonons or spin–orbit coupling, but for the values that name the coupling", "program": "dft", "known_error": "In our tests on 150 semiconductors to which it gave 1 to 4 eV, HSE06 missed the measured gap by 0.3 eV on average, and was up to about 1 eV too narrow in ionic ones."}, "notes": ["The change that spin–orbit coupling makes to the gap is from HSE06 made self-consistent with it.", "In our tests on 16 gaps under 4 eV, HSE06 with the coupling was 0.2 eV narrower than measured on average, and it can be 1 eV narrower in an ionic crystal."], "structure": {"cell": {"a": 8.262}, "sites": [["Na", "8c", 0.25, 0.25, 0.25], ["Sr", "2a", 0, 0, 0], ["Hg", "6b", 0, 0.5, 0.5], ["F", "24g", 0, 0.1683, 0.2924]], "relaxed_in": "r²SCAN", "starting_structure": "a calculated one from the Alexandria database"}, "values": {"band_gap_eV": 3.96, "gap_type": "indirect, but nearly direct", "valence_top_at": "H", "conduction_bottom_at": "Γ", "least_direct_gap_eV": 3.98, "least_direct_gap_at": "Γ", "band_gap_with_spin_orbit_eV": 3.87, "least_direct_gap_with_spin_orbit_eV": 3.9}, "ground_state": {"method": "r²SCAN", "program": "dft", "energy_above_hull_meV_per_atom": 48, "band_gap_eV": 2.66, "band_gap_with_spin_orbit_eV": 2.57, "magnetic_order": "none"}, "run_times": {"this_property": ["HSE06 single point (20 atoms, 32 k-points): 20 s on 16 vCPUs (Intel Xeon).", "HSE06 single point with band energies (20 atoms, 3×3×3 k-mesh, bands at 1 k-point): 14 s on 16 vCPUs (Intel Xeon).", "HSE06+SOC single point with band energies (20 atoms, 3×3×3 k-mesh, bands at 1 k-point): 98 s on 32 vCPUs (Intel Xeon).", "Together these used 61 vCPU-minutes."]}}